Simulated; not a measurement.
{"formula": "AlAsS3", "space_group": "C2/m", "property": "relaxed structure and formation energy", "method": {"name": "r²SCAN+rVV10", "program": "dft", "known_error": "On crystals of molecules or chains in our tests, it missed measured formation enthalpies by 0.07 eV per atom and volumes by 3% on average. Its competing phases and elements may have used any of our builds. Put on one zero, their energies agreed within 0.13 meV per atom in nine of ten, but about one magnetic run in fifty ended in another state."}, "notes": ["The hull is built from a list of measured and predicted phases of these elements, in the same method. Most of those were relaxed by a learned potential and then loosely by DFT, which in a few left the potential's cell as it was.", "A label such as S1 counts that element's sites, in the structure's order.", "The formation energy is relative to fcc Al, grey As and orthorhombic S₈.", "The gap in r²SCAN+rVV10 is typically 20 to 30% too narrow, by our tests."], "caution": "Some of these results are doubtful; see the notes after them.", "values": {"formation_energy_eV_per_atom": -0.625, "energy_above_hull_meV_per_atom": 91, "cohesive_energy_eV_per_atom": 3.83, "band_gap_eV": 1.63, "gap_is_direct": true, "least_direct_gap_eV": 1.63, "density_g_per_cm3": 2.84, "volume_Å3_per_atom": 23.13, "magnetic_order": "none", "dimensions_of_bonding": 1, "is_polar": false, "nearest_neighbours_Å": {"As–S": 2.27, "Al–S": 2.29}, "neighbours": {"Al": "5 S (1 at 2.29, 2 at 2.36 and 2 at 2.39 Å) [AlS₅ square pyramid]", "As": "3 S (2 at 2.27 and 1 at 2.31 Å) [AsS₃ trigonal pyramid]", "S1": "2 As at 2.27 Å (94° apart)", "S2": "3 Al (1 at 2.29 and 2 at 2.36 Å)", "S3": "1 As at 2.31 Å and 2 Al at 2.39 Å"}, "shortest_distances_of_other_pairs_Å": {"Al–Al": 3.04}, "lowest_mixture_of_other_formulas": [{"formula": "Al2S3", "space_group": "I4_1/amd", "share_of_atoms": 0.5, "formation_energy_eV_per_atom": -1.26, "structure_is_from": "the Materials Project"}, {"formula": "As2S3", "space_group": "P2_1/c", "share_of_atoms": 0.5, "formation_energy_eV_per_atom": -0.172, "structure_is_from": "the Materials Project"}], "energy_above_that_mixture_meV_per_atom": 91}, "structure": {"cell": {"a": 16.665, "b": 3.334, "c": 9.587, "beta": 119.71}, "sites": [["Al", "4i", 0.163, 0, 0.4068], ["As", "4i", 0.4462, 0, 0.2513], ["S", "4i", 0.136, 0, 0.922], ["S", "4i", 0.2969, 0, 0.3947], ["S", "4i", 0.4272, 0, 0.7863]], "relaxed_in": "r²SCAN+rVV10", "before_relaxation": {"source": "a calculated one from the Alexandria database", "space_group": "C2/m", "cell": {"a": 16.567, "b": 3.365, "c": 11.6, "beta": 118.21}, "sites": [["Al", "4i", 0.1673, 0, 0.4101], ["As", "4i", 0.4495, 0, 0.245], ["S", "4i", 0.121, 0, 0.9035], ["S", "4i", 0.3133, 0, 0.4339], ["S", "4i", 0.4101, 0, 0.756]]}}, "notes_on_the_results": {"notes": ["DFT reaches this structure both by itself and after a learned potential has taken the relaxation's first steps. No distortion of lower symmetry was looked for, except any that an order of spins or orbitals brings, so the crystal may be unstable against one.", "The crystal's relaxation moved far from the starting structure.", "Through its 5 S, Al shares edges with 4 Al, and corners with 2 As. Through its 3 S, As shares corners with 2 Al and 2 As (As–S–As 94°).", "The strongest bonds, judged by their lengths, form chains, and the shortest contact between those is As–S at 3.39 Å.", "Another structure of this formula, one from Alexandria in space group C2/m too but with its atoms arranged differently, lies 41 meV per atom below the crystal. That structure has a formation energy of −0.666 eV per atom and 21.7 Å³ per atom, and is listed with 10 atoms in its primitive cell. On its own mesh of k-points, that structure's gap is 1.4 eV in r²SCAN+rVV10.", "No moments survive from a start with parallel spins.", "The band gap is direct, at the zone-boundary point k = (1, 0, −0.5). Here k is in the reciprocal axes of the conventional cell."]}, "run_times": {"relaxation_and_ground_state": ["The learned potential PET-MAD, first guess at the structure, which DFT may not use (10 atoms): 11 s on 4 vCPUs (AMD EPYC).", "r²SCAN+rVV10 single point, 2 runs (10 atoms, 40 k-points, spin-polarised): 11 to 12 s each on 4 vCPUs (AMD EPYC).", "r²SCAN+rVV10 relaxation, 2 runs (10 atoms): 9 s (192 k-points, 2 steps) and 12 s (40 k-points, 11 steps) on 16 vCPUs (AMD EPYC).", "r²SCAN+rVV10 relaxation, 2 runs (10 atoms, 24 k-points): 13 s (8 steps) and 13 s (5 steps) on 4 vCPUs (AMD EPYC).", "r²SCAN+rVV10 single point with band energies (10 atoms, 40 k-points, bands at 88 k-points): 7 s on 16 vCPUs (AMD EPYC).", "r²SCAN+rVV10 single point with band energies (10 atoms, 40 k-points, bands at 20 k-points): 9 s on 4 vCPUs (AMD EPYC).", "Together these used 12 vCPU-minutes."]}}